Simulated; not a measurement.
{"formula": "PbCo3(P2O7)2", "space_group": "P2_1/c", "property": "band gap and magnetic moments under pressure", "method": {"name": "r²SCAN+U (U = 2.3 eV on Co), from cells of slightly less and more volume with the shape and atoms relaxed, at 0 K", "program": "dft", "known_error": "In our tests of r²SCAN on nine mostly stiff crystals without moments, the gap's dE/d ln V was on average 1.0 eV from the measured one and its dE/dP 7 meV per GPa, though a soft crystal's error per GPa can be many times that, and those tests say nothing of a magnet's slopes."}, "notes": ["The slopes leave out spin–orbit coupling, which can change them.", "The remaining notes are on the crystal's structure and ground state.", "In our tests on oxides, the gap in r²SCAN with a U missed measured ones by 0.5 eV on average, and was about as often too wide as too narrow.", "r²SCAN+U can choose the wrong magnetic order, or give one to a crystal that really has none."], "structure": {"cell": {"a": 7.501, "b": 7.766, "c": 9.556, "beta": 112.15}, "sites": [["Pb", "2a", 0, 0, 0], ["Co", "2b", 0.5, 0, 0], ["Co", "4e", 0.3146, 0.1252, 0.4728], ["P", "4e", 0.1048, 0.0562, 0.7014], ["P", "4e", 0.3898, 0.7035, 0.1948], ["O", "4e", 0.0974, 0.5177, 0.8072], ["O", "4e", 0.1241, 0.1748, 0.5825], ["O", "4e", 0.1842, 0.6298, 0.1799], ["O", "4e", 0.2313, 0.1172, 0.8625], ["O", "4e", 0.3469, 0.6246, 0.6137], ["O", "4e", 0.4734, 0.5775, 0.1137], ["O", "4e", 0.4989, 0.2104, 0.1349]], "relaxed_in": "r²SCAN+U (U = 2.3 eV on Co)", "starting_structure": "a calculated one from the Materials Project"}, "values": {"gap_slope_with_pressure_meV_per_GPa": -12.6, "gap_slope_with_log_volume_eV": 1.24, "least_direct_gap_slope_with_log_volume_eV": 1.15, "log_moment_slope_with_log_volume": 0.01, "hydrostatic_bulk_modulus_GPa": 98.0}, "ground_state": {"method": "r²SCAN+U", "program": "dft", "energy_above_hull_meV_per_atom": 0, "band_gap_eV": 3.63, "band_gap_with_spin_orbit_eV": 3.61, "magnetic_order": "antiferromagnetic"}, "notes_on_the_results": {"notes": ["With 2% less and more volume (steps of 0.02 in ln V), and the shape and atoms relaxed, in the same magnetic order, the pressure changes by +2.07 and −1.85 GPa, which is a bulk modulus of 98.0 GPa. Each 1% of volume changes a by 0.35%, b by 0.45% and c by 0.24%, and the angles too.", "The r²SCAN+U gap changes by −28 meV when squeezed and by +21 meV when stretched, so dE/d ln V is 1.24 eV and dE/dP is −12.6 meV per GPa.", "The least direct gap changes by −26 meV when squeezed and by +20 meV when stretched, so its dE/d ln V is 1.15 eV and its dE/dP is −11.7 meV per GPa.", "The integral of the spin density's size, which is 0.41 μB per atom, changes by −0.02% when squeezed and by +0.02% when stretched, so d ln m/d ln V is 0.01."]}, "run_times": {"this_property": ["r²SCAN+U relaxation in a fixed cell, 7 runs (44 atoms, 80 k-points, spin-polarised): from 98 s (2 steps) to 11 min (6 steps) on 16 vCPUs, summing to 48 min.", "r²SCAN+U single point with band energies, 3 runs (44 atoms, 80 k-points, spin-polarised): from 71 s to 2.8 min (both of those: bands at 41 k-points) on 16 vCPUs, summing to 6.0 min.", "Together these used 14 vCPU-hours."]}}